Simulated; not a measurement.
{"subject": "a clean grain boundary", "material": "Cu (fcc)", "boundary": "Σ61 (954)[-111] symmetric tilt boundary", "method": "Plane-wave PAW DFT in our DFT code, at 0 K, without vibrations or spin–orbit coupling. The cell is a periodic bicrystal of 144 atoms, with two equivalent boundaries about 12 Å apart. r²SCAN relaxed its atoms (to 0.01 eV/Å, from a shaken start in place of the program's test for saddles) and its third vector, with the other two held at r²SCAN's bulk lattice. The boundary's energy is the bicrystal's excess over the perfect crystal, on the same k-points in the plane. The work of separation is the energy to part one boundary into two faces in the same repeat, so it has no plastic work and no larger reconstruction. The faces are as the cut leaves them, and may keep part of the boundary. r²SCAN relaxed the faces on a coarser mesh, and their energy is on the bicrystal's. The values in PBEsol and RPBE are single points on r²SCAN's structures, scaled evenly to each method's own bulk volume. The bicrystal's mesh has 48 k-points, a Gaussian smearing of 0.15 eV is extrapolated to none, and the smooth cutoff's middle is 450 eV in r²SCAN, 450 eV in PBEsol and 450 eV in RPBE. The search for lower electronic states was on for these energies.", "search": "Potentials only proposed the structures. 895 trials, many with annealing, varied the grains' slide and the boundary's number of atoms, in one coincidence cell alone. Most ran on the learned potential NEP89, and the learned potential PET-MAD ranked the best. The first two searches, which were independent, ended on the same energy. r²SCAN relaxed 3 candidates, and this is the lowest that ended soundly, or the simplest within 0.003 J/m² plus 0.7% of it. The cut is the weakest that the potential found among 133 flat and wavy ones, with the two weakest compared in r²SCAN.", "lab_check": "This sort missed its lab check, of clean boundaries in metals. The median of three of our higher-energy boundaries stood for a polycrystal. The energies were measured hot, and ours are at 0 K. Works of separation are unchecked.", "our_tests": "These are of samples from all our crystals. Of 62 boundaries searched again, about three times as long and from other seeds, 4 fell by 3 to 5% in energy and no other by over 1%. In 30, grains 1.7 times as thick changed the energy by 1.3% on average (at most 6.5%), and the excess volume by 0.03 Å (10% of its mean). Relaxing 13 again, with no symmetry and the program's own tolerances and test for saddles, left 12 within 0.5%, while one grain of the other transformed. On six, VASP's r²SCAN was within 3% of our DFT code's in the work of separation, and in the energy within 4%, or 0.003 J/m² for a twin of 0.02.", "doubts": ["Some of these results are doubtful; see the notes after them."], "geometry": {"relation": "The upper grain is the lower one turned by 180° about the boundary's normal.", "disorientation_deg": 52.7, "lower_grain's_directions": {"x": "[-111]", "y": "[1 -13 14]"}, "r²SCAN_lattice_constants_A": [3.576, 3.576, 3.576], "in_series": ["symmetric tilt about [-111], at 52.7° (the tilt angle, which is 0° on (110))"]}, "boundary_energy_J_m2": {"r²SCAN": 0.884, "PBEsol": 0.919, "RPBE": 0.716}, "work_of_separation_J_m2": {"r²SCAN": 2.77, "PBEsol": 2.92, "RPBE": 1.92}, "agreement": "The methods agree on the sign of the boundary's energy, and span 23% of r²SCAN's value. The methods agree on the sign of the work of separation, and span 36% of r²SCAN's value.", "r²SCAN_form": {"about": "A bond joins atoms within 3.05 Å. An atom is disturbed if its nearest shells, of twelve or more atoms, lie, as a root mean square, over a tenth of the shortest bond from their places in either grain. A hole's radius is the distance from its middle to the nearest nucleus. Counts are for one boundary.", "excess_volume_A3_per_A2": 0.22, "repeat_in_coincidence_cells": 1, "repeat's_area_A2": 70.6, "the_boundary's_plane_is": "no mirror or glide plane", "disturbed_atoms_per_nm2": 39.7, "net_bonds_missing_per_nm2": 14.2, "bonds_cut_in_separation_per_nm2": 49.6, "shortest_distances_A": {"bicrystal": {"Cu–Cu": 2.32}, "bulk": {"Cu–Cu": 2.53}}, "roomiest_hole's_radius_A": {"bicrystal": 2.0, "bulk": 1.79}}, "r²SCAN_sites": {"about": "The 12 most disturbed of the boundary's unlike sites, and then the bulk's.", "columns": ["element", "height_over_the_boundary_A", "in_each_repeat", "bonds", "shortest_bond_A", "mean_bond_A", "voronoi_volume_A3", "bader_charge_e"], "rows": [["Cu", -0.57, 1, 10, 2.32, 2.44, 11.1, -0.06], ["Cu", 0.43, 1, 10, 2.33, 2.47, 11.5, -0.03], ["Cu", 0.87, 1, 11, 2.32, 2.57, 12.3, 0.01], ["Cu", 0.4, 1, 11, 2.41, 2.55, 12.3, -0.01], ["Cu", -0.59, 1, 11, 2.45, 2.54, 12.2, -0.03], ["Cu", 0.42, 1, 11, 2.44, 2.52, 11.8, -0.01], ["Cu", -1.19, 1, 11, 2.53, 2.61, 13.2, 0.05], ["Cu", -0.58, 1, 11, 2.39, 2.49, 11.5, -0.02], ["Cu", -0.73, 1, 11, 2.47, 2.56, 12.7, 0.03], ["Cu", 0.42, 1, 11, 2.4, 2.5, 11.6, -0.01], ["Cu", -0.58, 1, 11, 2.41, 2.51, 11.8, -0.01], ["Cu", -1.86, 1, 11, 2.33, 2.5, 11.4, -0.02], ["Cu", "bulk", null, 12, 2.53, 2.53, 11.4, 0.0]]}, "r²SCAN_other_forms": [{"repeat_in_coincidence_cells": 1, "boundary_energy_J_m2": 0.894, "excess_volume_A3_per_A2": 0.18}, {"repeat_in_coincidence_cells": 1, "boundary_energy_J_m2": 0.909, "excess_volume_A3_per_A2": 0.24}], "r²SCAN_structure": {"about": "The relaxed bicrystal, in Cartesian Å. One boundary lies at z = 11.87, and the other at about 0.", "cell": [[6.193, 0.0, 0.0], [-2.064, 11.401, 0.0], [0.0, 0.0, 23.741]], "atoms": ["Cu 0.07 2.30 0.40", "Cu 0.07 4.76 0.42", "Cu 0.09 7.25 0.42", "Cu 0.12 9.76 0.43", "Cu -1.65 11.36 0.87", "Cu 4.42 8.53 1.36", "Cu 4.37 6.01 1.41", "Cu 4.33 3.49 1.43", "Cu 4.41 0.98 1.44", "Cu 2.39 9.90 1.52", "Cu 2.29 7.34 1.54", "Cu 2.25 4.78 1.60", "Cu 2.23 2.22 1.66", "Cu 0.36 11.22 2.33", "Cu 0.40 8.64 2.57", "Cu 0.35 6.10 2.61", "Cu 0.29 3.60 2.66", "Cu 0.31 1.17 2.92", "Cu -1.67 10.05 3.15", "Cu 4.53 7.40 3.42", "Cu 4.45 4.86 3.48", "Cu 4.38 2.34 3.55", "Cu 2.42 11.24 3.72", "Cu 2.49 8.73 3.85", "Cu 2.42 6.21 3.95", "Cu 2.33 3.68 4.04", "Cu 2.35 1.19 4.35", "Cu 0.40 10.06 4.60", "Cu 0.43 7.52 4.77", "Cu 0.34 5.01 4.84", "Cu 0.27 2.51 4.99", "Cu -1.72 11.38 5.21", "Cu 4.54 8.85 5.40", "Cu 4.49 6.30 5.56", "Cu 4.39 3.76 5.64", "Cu 4.42 1.23 5.80", "Cu 2.45 10.11 6.02", "Cu 2.47 7.62 6.19", "Cu 2.38 5.11 6.27", "Cu 2.32 2.58 6.43", "Cu 2.40 0.05 6.67", "Cu 0.42 8.95 6.88", "Cu 0.37 6.43 6.98", "Cu 0.29 3.92 7.06", "Cu 0.28 1.34 7.26", "Cu -1.68 10.21 7.49", "Cu 4.51 7.72 7.66", "Cu 4.44 5.20 7.74", "Cu 4.38 2.65 7.84", "Cu 4.45 0.09 8.07", "Cu 2.46 9.03 8.41", "Cu 2.41 6.52 8.49", "Cu 2.35 4.00 8.57", "Cu 2.32 1.44 8.75", "Cu 0.39 10.34 9.02", "Cu 0.38 7.84 9.13", "Cu 0.33 5.33 9.17", "Cu 0.28 2.80 9.22", "Cu 0.30 0.15 9.53", "Cu 4.50 9.10 9.84", "Cu 4.46 6.58 9.88", "Cu 4.42 4.05 9.92", "Cu 4.40 1.51 10.01", "Cu 2.46 10.46 10.68", "Cu 2.44 7.91 10.76", "Cu 2.41 5.39 10.82", "Cu 2.38 2.87 10.89", "Cu 2.30 0.29 11.14", "Cu 0.35 9.20 11.28", "Cu 0.29 4.18 11.29", "Cu 0.32 6.68 11.29", "Cu 0.29 1.72 11.30", "Cu 4.06 9.10 12.27", "Cu 4.06 6.64 12.29", "Cu 4.04 4.15 12.29", "Cu 4.01 1.64 12.30", "Cu 5.78 0.04 12.74", "Cu -0.29 2.88 13.23", "Cu -0.24 5.39 13.28", "Cu -0.21 7.91 13.30", "Cu -0.28 10.42 13.31", "Cu 1.74 1.50 13.39", "Cu 1.84 4.06 13.41", "Cu 1.88 6.62 13.47", "Cu 1.90 9.18 13.53", "Cu 3.76 0.18 14.20", "Cu 3.73 2.76 14.44", "Cu 3.78 5.30 14.48", "Cu 3.84 7.80 14.53", "Cu 3.82 10.24 14.79", "Cu 5.80 1.35 15.02", "Cu -0.40 4.00 15.29", "Cu -0.32 6.54 15.35", "Cu -0.25 9.06 15.42", "Cu 1.71 0.16 15.59", "Cu 1.64 2.67 15.72", "Cu 1.71 5.19 15.82", "Cu 1.79 7.72 15.91", "Cu 1.77 10.21 16.22", "Cu 3.73 1.34 16.47", "Cu 3.70 3.88 16.64", "Cu 3.79 6.39 16.71", "Cu 3.86 8.90 16.86", "Cu 5.85 0.02 17.08", "Cu -0.41 2.55 17.27", "Cu -0.36 5.10 17.43", "Cu -0.26 7.64 17.51", "Cu -0.29 10.17 17.67", "Cu 1.67 1.29 17.89", "Cu 1.66 3.78 18.06", "Cu 1.75 6.29 18.14", "Cu 1.81 8.82 18.30", "Cu 1.73 11.35 18.54", "Cu 3.71 2.46 18.75", "Cu 3.76 4.97 18.85", "Cu 3.84 7.48 18.93", "Cu 3.84 10.06 19.13", "Cu 5.81 1.19 19.36", "Cu -0.38 3.68 19.53", "Cu -0.31 6.21 19.61", "Cu -0.25 8.75 19.71", "Cu -0.32 11.31 19.94", "Cu 1.67 2.37 20.28", "Cu 1.71 4.88 20.36", "Cu 1.77 7.41 20.44", "Cu 1.81 9.96 20.62", "Cu 3.74 1.06 20.90", "Cu 3.75 3.56 21.00", "Cu 3.80 6.07 21.04", "Cu 3.85 8.60 21.09", "Cu 3.83 11.25 21.40", "Cu -0.37 2.30 21.71", "Cu -0.33 4.82 21.76", "Cu -0.29 7.35 21.79", "Cu -0.28 9.89 21.88", "Cu 1.67 0.94 22.55", "Cu 1.69 3.49 22.63", "Cu 1.72 6.01 22.69", "Cu 1.74 8.53 22.76", "Cu 1.83 11.11 23.01", "Cu 3.78 2.20 23.15", "Cu 3.84 7.22 23.16", "Cu 3.81 4.72 23.16", "Cu 3.84 9.69 23.17"]}, "notes_on_the_results": {"doubts": ["Few or none of the search's random starts led straight to this form, so a lower one may well exist."]}, "run_times": ["search for the boundary's low forms, on the learned potential NEP89 (in LAMMPS) and the learned potential PET-MAD, 2 runs: 562 to 712 s each on 16 vCPUs (AMD EPYC).", "r²SCAN relaxation of the bulk, in our DFT code (1 atoms): 13 s on 16 vCPUs (AMD EPYC).", "r²SCAN relaxation of one form of the boundary, with single points of it and of the perfect crystal, in our DFT code, 3 runs (144 to 152 atoms): 324 to 508 s each on 32 vCPUs (AMD EPYC).", "r²SCAN single points of the bicrystal and the perfect crystal, in our DFT code, 3 runs (144 to 152 atoms): 1,113 to 1,656 s each on 32 vCPUs (AMD EPYC).", "search for the weakest cut, on the learned potential PET-MAD (144 atoms): 225 s on 16 vCPUs (AMD EPYC).", "r²SCAN relaxation and single point of the cleaved cell, in our DFT code, 2 runs (144 atoms): 1,062 to 1,413 s each on 32 vCPUs (AMD EPYC).", "PBEsol relaxation of the bulk, in our DFT code (1 atoms): 12 s on 16 vCPUs (AMD EPYC).", "PBEsol single points of the bicrystal and the perfect crystal, in our DFT code (144 atoms): 795 s on 32 vCPUs (AMD EPYC).", "PBEsol single point of the cleaved cell, in our DFT code (144 atoms): 846 s on 32 vCPUs (AMD EPYC).", "RPBE relaxation of the bulk, in our DFT code (1 atoms): 13 s on 16 vCPUs (AMD EPYC).", "RPBE single points of the bicrystal and the perfect crystal, in our DFT code (144 atoms): 608 s on 32 vCPUs (AMD EPYC).", "RPBE single point of the cleaved cell, in our DFT code (144 atoms): 935 s on 32 vCPUs (AMD EPYC)."]}